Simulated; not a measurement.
{"formula": "C2H6Ag2N12", "space_group": "C2/c", "property": "band gap under pressure", "method": {"name": "r²SCAN+rVV10, from cells of slightly less and more volume with the shape and atoms relaxed, at 0 K", "program": "dft", "known_error": "In our tests of r²SCAN on nine mostly stiff crystals without moments, the gap's dE/d ln V was on average 1.0 eV from the measured one and its dE/dP 7 meV per GPa, though a soft crystal's error per GPa can be many times that."}, "notes": ["Its molecules, chains or layers are only weakly bound to one another, so the modulus, and any slope per GPa, is rough."], "caution": "Some of these results are doubtful; see the notes after them.", "structure": {"cell": {"a": 18.107, "b": 3.418, "c": 14.338, "beta": 91.15}, "sites": [["Ag", "8f", 0.1671, 0.0783, 0.3429], ["C", "8f", 0.1783, 0.4224, 0.5662], ["N", "8f", 0.0555, 0.1443, 0.8781], ["N", "8f", 0.0904, 0.4069, 0.1516], ["N", "8f", 0.1047, 0.4598, 0.567], ["N", "8f", 0.1534, 0.3577, 0.1991], ["N", "8f", 0.2097, 0.4609, 0.1471], ["N", "8f", 0.2166, 0.3003, 0.4899], ["H", "8f", 0.0139, 0.0561, 0.3804], ["H", "8f", 0.0376, 0.3469, 0.831], ["H", "8f", 0.0581, 0.28, 0.9414]], "relaxed_in": "r²SCAN+rVV10", "starting_structure": "a measured one from the Crystallography Open Database"}, "values": {"gap_slope_with_pressure_meV_per_GPa": -80.3, "gap_slope_with_log_volume_eV": 1.93, "least_direct_gap_slope_with_log_volume_eV": 0.58, "hydrostatic_bulk_modulus_GPa": 24.0}, "ground_state": {"method": "r²SCAN+rVV10", "program": "dft", "energy_above_hull_meV_per_atom": 296, "band_gap_eV": 0.79, "magnetic_order": "none"}, "notes_on_the_results": {"notes": ["With 2% less and more volume (steps of 0.02 in ln V), and the shape and atoms relaxed, the pressure changes by +0.52 and −0.44 GPa, which is a bulk modulus of 24.0 GPa. Each 1% of volume changes a by 0.10%, b by 0.72% and c by 0.17%, and the angles too.", "The r²SCAN+rVV10 gap changes by −39 meV when squeezed and by +38 meV when stretched, so dE/d ln V is 1.93 eV and dE/dP is −80.3 meV per GPa.", "The least direct gap changes by −10 meV when squeezed and by +13 meV when stretched, so its dE/d ln V is 0.58 eV and its dE/dP is −24.2 meV per GPa.", "A slope of under 1 eV in the volume is within the method's error, so even its sign is unsure.", "The remaining notes are on the crystal's structure and ground state.", "Its volume ends 8% smaller than in the measured structure from which it began. The calculation leaves out thermal and zero-point expansion.", "At its size, the gap in r²SCAN+rVV10 is typically 20 to 40% too narrow, by our tests, and can be under half the real one."]}, "run_times": {"this_property": ["r²SCAN+rVV10 relaxation in a fixed cell, 9 runs (44 atoms, 135 k-points): from 22 s (1 step) to 3.0 min (10 steps) on 16 vCPUs, summing to 11 min.", "r²SCAN+rVV10 single point with band energies, 3 runs (44 atoms, 81 k-points, bands at 31 k-points): 14 to 32 s each on 16 vCPUs, summing to 61 s.", "Together these used 3.2 vCPU-hours."]}}